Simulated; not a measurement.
{"formula": "KN3", "space_group": "I4/mcm", "property": "band gap", "method": {"name": "HSE06, without phonons or spin–orbit coupling, but for the values that name the coupling", "program": "dft"}, "notes": ["Coordinates of k are in the reciprocal axes of the conventional cell.", "The remaining notes are on the crystal's structure and ground state.", "r²SCAN makes azides too stable beside N₂. So an azide can seem stable though the real one would release energy by giving off N₂."], "values": {"band_gap_eV": 5.53, "gap_type": "direct", "valence_top_at": "zone-boundary point k = (0, 0, 1)", "conduction_bottom_at": "zone-boundary point k = (0, 0, 1)", "least_direct_gap_eV": 5.53, "band_gap_with_spin_orbit_eV": 5.53}, "structure": {"cell": {"a": 6.101, "c": 7.018}, "sites": [["K", "4a", 0, 0, 0.25], ["N", "4d", 0, 0.5, 0], ["N", "8h", 0.1363, 0.6363, 0]], "relaxed_in": "r²SCAN", "starting_structure": "a measured one from the Crystallography Open Database"}, "ground_state": {"method": "r²SCAN", "program": "dft", "energy_above_hull_meV_per_atom": 0, "band_gap_eV": 4.67, "magnetic_order": "none"}, "notes_on_the_results": {"notes": ["Spin–orbit coupling doesn't change the gap in r²SCAN on this structure, and so is taken not to change HSE06's."], "on_the_method": {"known_error": "In our tests on crystals other than halides to which it gave 4 to 6 eV, HSE06 missed 14 measured band gaps by 0.4 eV on average, nearly always too narrow, and 28 edges of absorption by as much, either way."}}, "run_times": {"this_property": ["HSE06 single point with band energies (8 atoms, 45 k-points, bands at 5 k-points): 7 s on 16 vCPUs (Intel Xeon 6975P-C).", "r²SCAN+SOC single point with band energies (8 atoms, 4×4×4 k-mesh, with a search for the band edges over many further k-points): 5 s on 16 vCPUs (AMD EPYC).", "Together these used 3.2 vCPU-minutes.", "Of these, the runs added for a study of the band edges with spin–orbit coupling (methods run: r²SCAN+SOC) used 80 vCPU-seconds.", "A calculation may also rest on runs that weren't added for it."]}}